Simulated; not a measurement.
{"formula": "Hf0.619Cr0.381Se2", "space_group": "P-3m1", "property": "random alloy", "of": {"alloy": "Hf1-xCrxSe2", "x": 0.381}, "method": {"name": "r²SCAN+rVV10 on a special quasirandom cell of 63 atoms, at 0 K and without the entropy of mixing", "program": "The DFT code, and icet 4.0 for the arrangement", "known_error": "We have no test on such alloys, and in our tests on eight alloys of two metals, the mixing energy missed the measured or fitted one by 17 meV per atom on average, and by 48 in Cu–Au."}, "notes": ["In our tests on metals, r²SCAN made strong magnets' moments 14% too large on average, and gave moments to many that have no magnetic order, which can also shift a mixing energy.", "Without a U, r²SCAN's gap in a compound with moments on an open d shell can be several times too narrow, or missing.", "The distances are means over each shared site's 6 nearest atoms."], "structure": {"cell": {"a": 3.649, "c": 6.071}, "sites": [[{"Hf": 0.619, "Cr": 0.381}, "1a", 0, 0, 0], ["Se", "2d", "1/3", "2/3", 0.253]], "relaxed_in": "r²SCAN+rVV10", "starting_structure": "one between the relaxed HfSe2 and CrSe2, both begun in the structure of HfSe2, which is a calculated one from the Materials Project"}, "values": {"mixing_energy_meV_per_atom": 29.5, "interaction_parameter_eV_per_shared_site": 0.375, "formation_energy_eV_per_atom": -1.175, "net_spin_moment_μB_per_atom": 0.32, "mean_sizes_of_spin_moments_in_atomic_spheres_μB": {"Cr": 2.76, "Se": 0.08}, "density_g_per_cm3": 6.84, "volume_Å3_per_atom": 23.33, "volume_above_vegards_law_percent": 0.4, "mean_nearest_neighbour_distances_Å": {"Hf–Se": 2.65, "Cr–Se": 2.54}}, "ground_state": {"method": "r²SCAN+rVV10", "program": "dft", "energy_above_hull_meV_per_atom": 49}, "notes_on_the_results": {"notes": ["The cell has no gap in r²SCAN+rVV10, so HSE06 wasn't run.", "By a learned potential, CrSe2 would distort in this structure and gain 10 meV per atom. Its energy and volume leave that out, while the alloy's cell was free to distort, so the mixing energy may be too low, and the departure from Vegard's law may be the distortion's.", "Among measured and predicted phases the hull is of HfSe2 (P-3m1), Cr2Se3 (R-3) and HfSe3 (P2_1/m), and lies 20 meV per atom below the end members in this structure, from which the mixing energy is taken.", "The mixing energy takes the end members on the cell's own k-points, and would be 29.4 meV per atom with them on their usual meshes. In our tests on small cells of metals, the k-points left errors of up to 4 meV per atom in the mixing energy.", "The cell's spins were started in the ferromagnetic order that was found for CrSe2. No other start was tried, so a lower state may exist, and a real alloy's spins may be disordered. The mixing energy is taken from each end member's own lowest state, which for HfSe2 has no moments.", "The structure is the supercell's average, in HfSe2's symmetry, and the atoms lie up to 0.18 Å from its sites. A learned potential took the relaxation's first steps, and DFT finished it.", "The formation energy is relative to antiferromagnetic bcc Cr, hcp Hf and trigonal Se."]}, "run_times": {"this_property": ["r²SCAN+rVV10 single point, 3 runs (3 atoms): from 4 s (196 k-points) to 5 s (600 k-points) on 4 vCPUs, summing to 14 s.", "r²SCAN+rVV10 relaxation, 2 runs (3 atoms): 11 s (288 k-points, 7 steps) and 17 s (600 k-points, 3 steps) on 4 vCPUs (Intel Xeon).", "r²SCAN+rVV10 single point with band energies, 3 runs (3 atoms, 320 k-points): from 6 s (bands at 30 k-points) to 12 s (bands at 207 k-points) on 4 vCPUs, summing to 26 s.", "r²SCAN+rVV10+SOC single point with band energies (3 atoms, 196 k-points, bands at 10 k-points): 5 s on 4 vCPUs (AMD EPYC).", "r²SCAN+rVV10+SOC single point with band energies (3 atoms, 196 k-points, with a search for the band edges over many further k-points): 3 s on 16 vCPUs (AMD EPYC).", "The learned potential PET-OMat, first guess at the structure, which DFT may not use (3 atoms): 9 s on 4 vCPUs (AMD EPYC).", "r²SCAN+rVV10 single point, 8 runs: from 3 s (3 atoms, 196 k-points, spin-polarised) to 34 s (3 atoms, 1,680 k-points) on 4 vCPUs (AMD EPYC), summing to 85 s.", "r²SCAN+rVV10 single point, 6 runs (spin-polarised, light settings): from 6 s to 30 s (both of those: 6 atoms, 300 k-points) on 16 vCPUs (Intel Xeon), summing to 1.7 min.", "r²SCAN+rVV10 single point (63 atoms, 80 k-points, spin-polarised): 4.8 min on 32 vCPUs (AMD EPYC).", "r²SCAN+rVV10 relaxation, 7 runs (spin-polarised): from 4 s (3 atoms, 847 k-points, 7 steps) to 21 min (63 atoms, 36 k-points, 7 steps) on 16 vCPUs, summing to 23 min.", "r²SCAN+rVV10 single point with band energies (3 atoms, 3,600 k-points, bands at 348 k-points, spin-polarised): 18 s on 16 vCPUs (Intel Xeon).", "The learned potential PET-OMat, relaxations of the shaken end members, with the choice of their supercell (63 atoms): 63 s on 4 vCPUs (Intel Xeon).", "icet and the learned potential PET-OMat, search for a special quasirandom structure, and its relaxation to start DFT from (63 atoms): 77 s on 4 vCPUs (Intel Xeon).", "Together these used 9.6 vCPU-hours.", "Of these, the runs added for a random alloy's supercell (methods run: r²SCAN+rVV10, a learned potential) used 9.5 vCPU-hours.", "A calculation may also rest on runs that weren't added for it.", "Its runs, timed or not, include those on its pure end members."]}}